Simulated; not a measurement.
{"formula": "Ti3Ni2In3", "space_group": "P-62m", "property": "magnetic ordering temperature, exchange couplings and magnons", "method": {"name": "r²SCAN linear response, with a classical Monte Carlo", "program": "The DFT code and UppASD 6.0.2"}, "notes": ["The spins are turned slightly, with all the electrons free to relax, and the energy is mapped on E = −Σ J e·e over pairs of unit vectors, so a positive J favours parallel spins.", "The model leaves out anisotropy, which can hold a collinear order against a small gain.", "The Curie–Weiss temperature is much rougher than an ordering temperature, and can have the wrong sign where couplings compete.", "A coupling's neighbours are the number of such pairs that an atom of its first site has, on average."], "caution": "Some of these results are doubtful; see the notes after them.", "values": {"curie_temperature_K": null, "mean_field_temperature_K": null, "curie_weiss_temperature_K": 114, "model_keeps_the_order": false, "magnon_bandwidth_meV": null, "mean_spins_with_what_they_induce_μB": {"Ti": 0.42, "Ni": 0.4}, "chief_couplings": [{"pair": "Ti–Ni", "distance_Å": 2.63, "neighbours": 4, "J_meV": 5.1}, {"pair": "Ti–Ni", "distance_Å": 5.04, "neighbours": 4, "J_meV": 0.8}, {"pair": "Ti–Ti", "distance_Å": 3.04, "neighbours": 2, "J_meV": 5.4}, {"pair": "Ti–Ti", "distance_Å": 3.71, "neighbours": 4, "J_meV": -0.7}, {"pair": "Ni–Ni", "distance_Å": 3.04, "neighbours": 2, "J_meV": 4.2}, {"pair": "Ni–Ni", "distance_Å": 4.11, "neighbours": 3, "J_meV": 1.1}, {"pair": "Ni–Ni", "distance_Å": 6.08, "neighbours": 2, "J_meV": -10.2}, {"pair": "Ni–Ni", "distance_Å": 12.17, "neighbours": 2, "J_meV": 2.2}]}, "structure": {"cell": {"a": 7.125, "c": 3.041}, "sites": [["Ti", "3f", 0.4165, 0, 0], ["Ni", "2d", "1/3", "2/3", 0.5], ["In", "3g", 0.7584, 0, 0.5]], "relaxed_in": "r²SCAN", "starting_structure": "a calculated one from the Alexandria database"}, "ground_state": {"method": "r²SCAN", "program": "dft", "energy_above_hull_meV_per_atom": 47, "magnetic_order": "ferromagnetic", "kind_of_order_is_decided_in_this_method": false}, "notes_on_the_results": {"notes": ["In this calculation it is a metal.", "All of one atom's couplings add up to: Ti +29.0, Ni +30.3 meV. The model fades them out between 12 and 24 Å, and each sum is of the faded ones, though the chief couplings are given whole.", "Cooled in UppASD, the model ends in a spiral or canted state, 1.0 meV per spin below this order. That gain is 6.5% of the cooled state's energy. In that state the Ti–Ni pairs at 2.63 Å that are parallel in this order have a mean cosine of +0.75, and the Ni–Ni pairs at 6.08 Å that are parallel in this order have a mean cosine of −0.38.", "In a classical Monte Carlo (UppASD) the cooled state orders at 71 K, against 144 K in mean field. Since that state isn't the collinear order that was calculated, neither of its temperatures is given as a value. Couplings from small turns may not hold so far from the calculated order, so they suggest only that turning some spins would lower it. Moments this small change their size as they turn, which the model leaves out, so the temperatures may be wrong by a factor of two or more.", "The response is on a k-mesh of 784 points, with a smearing of 0.1 eV.", "A metal's distant couplings converge slowly. In our test on 142 metals of up to 16 atoms, by the force theorem, a k-mesh 1.5 times as fine, with the couplings faded out by 36 Å, changed the mean-field temperature by a median 1%. It changed those stiffnesses and magnon speeds that we would give as values by a median 3%, and one in ten by over 14%, and it reversed the order's stability against small turns in 9 of the metals.", "The remaining notes are on the crystal's structure and ground state.", "The magnetic order is undecided, since the lowest states are too close to rank with confidence. DFT often gives a metal weak moments that the real one lacks, so this one's may not be real."]}, "run_times": {"this_property": ["r²SCAN single point (8 atoms, 144 k-points, spin-polarised, light settings): 18 s on 4 vCPUs (Intel Xeon).", "r²SCAN single point with exchange couplings (8 atoms, 784 k-points, spin-polarised): 21 min on 16 vCPUs (Intel Xeon).", "UppASD, classical Heisenberg Monte Carlo temperature scan with the model's ground state (5 spins and 5,393 couplings per cell, supercells of some thousands of spins): 9.4 min on 4 vCPUs (Intel Xeon).", "Together these used 6.2 vCPU-hours."]}}